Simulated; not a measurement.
{"formula": "CaLaSbTe", "space_group": "R3m", "property": "effective masses", "method": {"name": "r²SCAN+rVV10 without spin–orbit coupling or phonons, as the bare bands' conductivity masses, averaged over each edge's carriers at 300 K", "program": "The DFT code and BoltzTraP2 26.3.1", "known_error": "In our tests against HSE06 with spin–orbit coupling, r²SCAN's mean masses were 8% off for the electrons of 12 semiconductors and 13% off for the holes of nine, which were mostly too light."}, "notes": ["A carrier's mass is the harmonic mean over directions.", "The distance to the next band is the least at one k-point, among the states within 0.1 eV of the edge.", "Spin–orbit coupling on its heavy atoms can change the masses markedly.", "Spin–orbit coupling splits a degenerate valence top, and can make the holes' density-of-states mass lighter.", "Coordinates of k are in the reciprocal axes of the conventional cell.", "The remaining notes are on the crystal's structure and ground state.", "Without spin–orbit coupling, a narrow gap in r²SCAN+rVV10 of a compound of Sb, Te, Hg or Tl can be too wide as well as too narrow.", "With spin–orbit coupling a gap in r²SCAN+rVV10 is usually too narrow, so it needn't be nearer the real one than the gap without."], "values": {"electron_mass_mₑ": 0.32, "electron_masses_by_direction_mₑ": {"in the ab plane": 0.33, "along c": 0.31}, "electron_density_of_states_mass_mₑ": 0.88, "effective_density_of_conduction_states_at_300_K_per_cm3": 2.1e+19, "conduction_bottom_at": "zone-boundary point k = (0, 0.5, 1)", "distance_to_the_next_conduction_band_eV": 1.57, "hole_mass_mₑ": 0.66, "hole_masses_by_direction_mₑ": {"in the ab plane": 0.67, "along c": 0.64}, "hole_density_of_states_mass_mₑ": 0.98, "effective_density_of_valence_states_at_300_K_per_cm3": 2.4e+19, "valence_top_at": "Γ", "distance_to_the_next_valence_band_eV": 0.0}, "structure": {"cell": {"a": 4.59, "c": 22.221}, "sites": [["Ca", "3a", 0, 0, 0], ["La", "3a", 0, 0, 0.4921], ["Sb", "3a", 0, 0, 0.7462], ["Te", "3a", 0, 0, 0.2485]], "relaxed_in": "r²SCAN+rVV10", "starting_structure": "a calculated one from the Alexandria database"}, "ground_state": {"method": "r²SCAN+rVV10", "program": "dft", "energy_above_hull_meV_per_atom": 62, "magnetic_order": "none"}, "notes_on_the_results": {"notes": ["Two bands meet at the valence top, to within 5 meV."]}, "run_times": {"this_property": ["r²SCAN+rVV10 single point with band energies, 4 runs (4 atoms, 196 k-points): from 14 s (bands at 58 k-points) to 38 s (bands at 253 k-points) on 4 vCPUs (AMD EPYC), summing to 2.0 min.", "r²SCAN+rVV10 single point with band energies, 2 runs (4 atoms, 196 k-points, bands at 320 k-points): 9 to 12 s each on 16 vCPUs (AMD EPYC).", "BoltzTraP2, band interpolation and Boltzmann transport (4 atoms, 4 bands, 714 irreducible k-points): 40 s on 4 vCPUs (AMD EPYC).", "Together these used 16 vCPU-minutes."]}}